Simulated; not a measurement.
{"material": "amorphous Zr₆₈Hf₁₆Y₁₆ oxide", "nominal_atomic_percent": {"Hf": 5.48, "O": 65.75, "Y": 5.48, "Zr": 23.29}, "how_its_cells_were_made": "The learned potential PET-MAD-S 1.6 cooled 6 melts of about 99 atoms (starting temperature 3700 to 4200 K) at 82 to 250 K/ps, with its pressure corrected to DFT's, to 45% of their starting temperature, and then to 300 K in a few ps. VASP, in r²SCAN+rVV10 without spin, then relaxed each glass's atoms and volume at 0 K. Springs kept the hot anions from pairing. So fast a quench leaves more disorder than a real glass has, and the composition may really crystallise or unmix.", "cell": "Number 5 of 6. One cell's values scatter about the glass's.", "atoms_in_the_cell": {"Hf": 6, "O": 67, "Y": 6, "Zr": 23}, "structure": {"method": "A learned potential's quench, last relaxed in r²SCAN+rVV10 by our DFT code.", "cubic_cell_side_angstrom": 10.938, "positions_angstrom": {"Hf": [[5.24, 5.74, 6.98], [9.15, 10.5, 7.76], [1.74, 3.73, 3.37], [7.75, 2.69, 7.11], [7.18, 2.53, 0.0], [4.89, 10.74, 10.69]], "O": [[0.45, 4.55, 10.21], [3.08, 9.63, 10.49], [0.4, 7.03, 5.47], [2.85, 9.14, 5.04], [5.96, 1.26, 9.71], [2.32, 9.85, 7.79], [3.51, 1.02, 9.73], [8.26, 2.17, 5.24], [3.75, 6.24, 8.18], [2.78, 6.75, 10.41], [6.56, 7.15, 6.2], [5.97, 1.83, 6.9], [1.38, 4.12, 7.37], [7.63, 8.83, 0.92], [5.54, 3.43, 0.77], [7.39, 2.43, 2.34], [5.88, 6.33, 0.42], [9.51, 5.27, 4.99], [5.53, 9.02, 9.86], [0.99, 1.47, 8.16], [0.73, 8.79, 10.06], [10.34, 10.92, 9.57], [7.75, 4.99, 3.08], [4.08, 6.48, 5.56], [8.52, 1.37, 8.45], [1.49, 10.32, 1.58], [3.44, 1.59, 6.99], [2.86, 4.26, 1.64], [6.8, 0.38, 0.8], [4.74, 5.78, 2.86], [9.52, 6.94, 2.3], [3.54, 7.72, 1.73], [0.3, 3.32, 4.94], [4.96, 2.51, 3.32], [6.55, 6.41, 8.73], [8.98, 6.62, 10.26], [7.72, 7.75, 4.18], [5.0, 9.29, 6.97], [6.76, 3.47, 9.03], [1.45, 8.25, 3.16], [7.4, 10.44, 3.59], [5.92, 4.37, 4.86], [8.68, 4.02, 10.68], [9.82, 10.05, 1.42], [4.76, 0.44, 4.68], [10.44, 8.98, 7.44], [1.84, 0.45, 5.2], [9.2, 1.53, 0.36], [1.09, 1.61, 10.87], [9.97, 9.47, 4.11], [10.33, 0.38, 6.25], [0.72, 6.66, 1.12], [4.49, 3.91, 7.12], [5.09, 8.72, 3.87], [3.48, 3.74, 9.76], [7.86, 10.22, 6.24], [0.87, 6.57, 8.19], [10.01, 1.35, 3.23], [7.3, 4.72, 6.85], [8.43, 9.15, 9.26], [2.83, 3.09, 4.94], [4.34, 0.44, 1.62], [10.83, 4.38, 2.4], [1.81, 1.82, 2.51], [9.52, 3.78, 7.81], [9.32, 6.39, 7.64], [2.02, 5.68, 3.72]], "Y": [[3.66, 8.29, 8.77], [9.25, 3.4, 3.65], [10.39, 2.46, 9.49], [3.1, 2.4, 0.66], [2.84, 10.76, 3.28], [0.69, 9.28, 5.62]], "Zr": [[6.12, 0.88, 2.75], [0.09, 0.84, 1.56], [6.92, 7.64, 10.33], [7.6, 5.85, 4.97], [3.55, 7.35, 3.92], [10.2, 5.37, 0.67], [6.37, 8.96, 5.34], [10.33, 7.73, 8.95], [4.73, 2.67, 5.4], [3.99, 5.91, 0.92], [4.67, 2.45, 8.56], [8.65, 8.67, 2.67], [10.8, 5.38, 6.66], [1.8, 8.34, 0.88], [3.64, 10.57, 6.3], [5.96, 4.2, 2.72], [1.39, 2.16, 6.29], [0.3, 6.67, 3.46], [1.51, 10.83, 9.46], [8.13, 5.14, 8.82], [9.05, 0.28, 4.69], [8.61, 10.49, 10.89], [2.18, 5.15, 8.99]]}}, "density": {"method": "The volume that VASP's r²SCAN+rVV10 gave after the learned potential's quench.", "known_error": "It was 4% from the measured density (root mean square) in 45 oxide glasses and dense films.", "g_per_cm3": 6.06}, "thermal_conductivity": {"method": "Calculated by the harmonic theory of Allen and Feldman, in r²SCAN+rVV10 without spin, by our plane-wave PAW DFT code. That relaxed the cell's atoms again at its volume, to 0.003 eV/Å, and found its force constants by perturbation theory, at 500 eV and Γ. They were interpolated to 4×4×4 wavevectors, with the long-ranged forces of the Born charges. A mode's diffusivity sums its couplings to the others by the heat flux, and we gave that sum's delta function a Gaussian's standard deviation of 1.1 meV, which is four spacings of the lower half of the modes. The modes have Bose–Einstein statistics, and the structure is frozen at every temperature. Anharmonicity, the long free paths of sound waves, any electrons' heat and a film's interfaces are left out.", "known_error": "It usually reads low, and it failed its check on films. For about 55 bulk oxide glasses at room temperature, it gave a median 0.8 of the measured value, and 0.65 to 1.1 for eight in ten. About a quarter of those were measured as diffusivities, which we multiplied by our own heat capacities. For 19 oxide and nitride films the median was 0.8 too, but that range was 0.5 to 1.6, and it predicted the changes between one laboratory's films no better than assuming none. In–Zn and In–Ga–Zn oxides read 0.45 to 0.75, and no oxide of Hf or Zr could be checked. Other temperatures are nearly unchecked, and the cold values can be much lower still, as Si₃N₄'s was at 100 K.", "cautions": ["Some of these results are doubtful; see the notes after them."], "at_300_k_w_per_m_k": 0.972, "along_x_y_and_z_at_300_k_w_per_m_k": [0.922, 0.984, 1.01], "by_temperature_w_per_m_k": {"100 K": 0.473, "150 K": 0.668, "200 K": 0.808, "250 K": 0.904, "300 K": 0.972, "400 K": 1.05, "500 K": 1.1, "600 K": 1.12}, "notes_on_the_results": {"cautions": ["In this cell, some interpolated modes away from Γ are imaginary, and are left out."]}}, "dielectric_response": {"method": "Perturbation theory in r²SCAN+rVV10 by our DFT code, on a shifted 2×2×2 mesh, with the ions' part from the harmonic modes at Γ. One soft mode can dominate that part in a cell.", "known_error": "These weren't themselves checked against measurements. In 356 oxide cells both constants were a median 2% above those of a method in VASP, whose static constant erred by about 25% against measured oxides. That one was 1.6 to 1.8 times too high for five of nine films with much La or Zr, and only 0.4 to 0.6 of the four highest measured constants, those of Nb₂O₅, SrTa₂O₆, LaLuO₃ and a bismuth borate.", "electronic_dielectric_constant": 4.5, "static_dielectric_constant": 22.5, "mean_born_charges_e": {"Hf": 5.05, "O": -2.56, "Y": 3.9, "Zr": 5.13}}, "notes_on_the_results": {"remarks": ["1 of the 6 melts showed Bragg peaks at first, and ended amorphous only when cooled again, faster."]}, "run_times": ["r²SCAN+rVV10 relaxation, perturbation theory with a field and Allen–Feldman sums in our DFT code (102 atoms): 751 s on 16 vCPUs (AMD EPYC)."]}